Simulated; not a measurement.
{"formula": "Sn2SeS3", "space_group": "Pm", "property": "infrared spectrum", "method": {"name": "r²SCAN+rVV10, from the harmonic vibrations at Γ and the Born charges, with the response to a field in r²SCAN", "program": "dft", "known_error": "In our tests of r²SCAN on 200 measured infrared and Raman lines of 41 crystals, half of the frequencies were within 1.6% and nine in ten within 7%, soft ones worst, but no intensity was compared with a measurement."}, "notes": ["By symmetry, the optical modes are 10A′ + 5A″, seen in both Raman and infrared spectra.", "Only a few kinds of bond are examined in naming a mode's motion, so it may also stretch others.", "The lines are at their harmonic, transverse frequencies. Stability away from Γ wasn't calculated. Intensities are areas, averaged over directions and for a mole of the formula as it's written. A relative one has the largest as 100. Brackets give the direction of the field that is absorbed. Only the main shares of the kinetic energy are given.", "The values leave out spin–orbit coupling.", "The remaining notes are on the crystal's structure and ground state.", "The gap in r²SCAN+rVV10 is typically 20 to 30% too narrow, by our tests."], "caution": "Some of these results are doubtful; see the notes after them.", "values": {"infrared_active_lines": 15, "strongest_line_cm-1": 201, "its_intensity_km_per_mol": 721, "total_intensity_km_per_mol": 2236, "highest_polar_longitudinal_frequency_cm-1": 343, "lines": [{"frequency_cm-1": 72, "symmetry": "A′ (⊥ b)", "relative_intensity": 0, "raman_active": true, "kinetic_energy": "Sn 80%"}, {"frequency_cm-1": 92, "symmetry": "A″ (∥ b)", "relative_intensity": 0, "raman_active": true, "kinetic_energy": "Sn 76%"}, {"frequency_cm-1": 140, "symmetry": "A″ (∥ b)", "relative_intensity": 12, "raman_active": true, "kinetic_energy": "Se 60%, Sn 23%, S 17%", "motion": "stretches Sn–Se"}, {"frequency_cm-1": 158, "symmetry": "A′ (⊥ b)", "relative_intensity": 24, "raman_active": true, "kinetic_energy": "Se 61%, Sn 25%", "motion": "stretches Sn–Se"}, {"frequency_cm-1": 159, "symmetry": "A′ (⊥ b)", "relative_intensity": 3, "raman_active": true, "kinetic_energy": "Sn 59%, Se 28%"}, {"frequency_cm-1": 192, "symmetry": "A″ (∥ b)", "relative_intensity": 24, "raman_active": true, "kinetic_energy": "S 88%", "motion": "stretches Sn–S"}, {"frequency_cm-1": 201, "symmetry": "A″ (∥ b)", "relative_intensity": 100, "raman_active": true, "kinetic_energy": "S 78%, Sn 22%", "motion": "stretches Sn–S"}, {"frequency_cm-1": 201, "symmetry": "A′ (⊥ b)", "relative_intensity": 94, "raman_active": true, "kinetic_energy": "S 79%, Sn 21%", "motion": "stretches Sn–S"}, {"frequency_cm-1": 213, "symmetry": "A′ (⊥ b)", "relative_intensity": 6, "raman_active": true, "kinetic_energy": "Se 46%, S 27%, Sn 26%", "motion": "stretches Sn–Se"}, {"frequency_cm-1": 236, "symmetry": "A″ (∥ b)", "relative_intensity": 8, "raman_active": true, "kinetic_energy": "S 84%", "motion": "stretches Sn–S"}, {"frequency_cm-1": 261, "symmetry": "A′ (⊥ b)", "relative_intensity": 17, "raman_active": true, "kinetic_energy": "S 73%, Sn 15%", "motion": "stretches Sn–S"}, {"frequency_cm-1": 274, "symmetry": "A′ (⊥ b)", "relative_intensity": 0, "raman_active": true, "kinetic_energy": "S 92%", "motion": "stretches Sn–S"}, {"frequency_cm-1": 295, "symmetry": "A′ (⊥ b)", "relative_intensity": 1, "raman_active": true, "kinetic_energy": "S 89%", "motion": "stretches Sn–S"}, {"frequency_cm-1": 310, "symmetry": "A′ (⊥ b)", "relative_intensity": 0, "raman_active": true, "kinetic_energy": "S 89%", "motion": "stretches Sn–S"}, {"frequency_cm-1": 330, "symmetry": "A′ (⊥ b)", "relative_intensity": 20, "raman_active": true, "kinetic_energy": "S 66%, Sn 33%", "motion": "stretches Sn–S"}]}, "structure": {"cell": {"a": 6.049, "b": 3.703, "c": 6.408, "beta": 89.96}, "sites": [["Sn", "1a", 0, 0, 0], ["Sn", "1b", 0.003, 0.5, 0.4965], ["Se", "1a", 0.7362, 0, 0.664], ["S", "1a", 0.2435, 0, 0.3305], ["S", "1b", 0.2413, 0.5, 0.8322], ["S", "1b", 0.7616, 0.5, 0.1664]], "relaxed_in": "r²SCAN+rVV10", "starting_structure": "a calculated one from the Open Quantum Materials Database"}, "ground_state": {"method": "r²SCAN+rVV10", "program": "dft", "energy_above_hull_meV_per_atom": 6, "magnetic_order": "none"}, "notes_on_the_results": {"notes": ["The second strongest line, at 201 cm⁻¹, is 94% as strong as the strongest, so a small error could make them change places.", "The Born charges, as means over directions and each element's atoms, are 3.89 for Sn, −1.76 for Se and −2.00 for S. A line's dipole needn't follow from the mean Born charges, since their principal values run from 1.78 to 5.02 for Sn, from −2.40 to −0.70 for Se and from −2.70 to −0.94 for S."]}, "run_times": {"this_property": ["r²SCAN+rVV10 finite-difference Γ-point phonons with their ground state (6 atoms, 168 k-points): 97 s on 16 vCPUs (Intel Xeon).", "r²SCAN DFPT permittivity and Born charges with their ground state (6 atoms, 168 k-points, further k-points of its own for the field's response): 23 s on 16 vCPUs (Intel Xeon).", "Together these used 32 vCPU-minutes."]}}